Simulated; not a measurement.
{"formula": "K4CaBr6", "space_group": "R-3c", "property": "refractive index and optical absorption", "method": {"name": "r²SCAN+rVV10 by independent particles, moved to HSE06's gap, without excitons, local fields, phonons or spin–orbit coupling", "program": "dft", "known_error": "In our tests on 54 crystals with direct gaps over 1.2 eV, it missed the refractive index measured below the gap by 3% on average, while Abbe numbers were about a quarter too high, and absorption near the edge was often only half the measured."}, "notes": ["The onsets rest on HSE06's gap, which is too narrow in such halides, and leave out excitons, which lower a real edge and so take back part of that error. In our tests on five, that gap lay from 1.5 eV under the measured edge of absorption to 0.3 above it.", "The remaining notes are on the crystal's structure and ground state.", "The gap of a halide in r²SCAN+rVV10 is typically 25 to 35% too narrow, by our tests."], "caution": "Some of these results are doubtful; see the notes after them.", "values": {"refractive_index_at_long_wavelengths": 1.68, "electronic_permittivity": 2.81, "refractive_index_at_589_nm": 1.7, "birefringence_at_long_wavelengths": 0.003, "birefringence_at_589_nm": 0.003, "abbe_number": 36, "onset_of_direct_absorption_at_1_per_μm_eV": 5.64, "onset_above_band_gap_eV": 0.06, "onset_of_direct_absorption_at_10_per_μm_eV": 6.4, "direct_absorption_at_589_nm_per_μm": 0, "efficiency_of_an_ideal_solar_cell_0.5_μm_thick_by_direct_absorption_percent": 0.0}, "structure": {"cell": {"a": 12.746, "c": 15.639}, "sites": [["K", "6a", 0, 0, 0.25], ["K", "18e", 0.3791, 0, 0.25], ["Ca", "6b", 0, 0, 0], ["Br", "36f", 0.033, 0.1972, 0.3936]], "relaxed_in": "r²SCAN+rVV10", "starting_structure": "a calculated one from the Alexandria database"}, "ground_state": {"method": "r²SCAN+rVV10", "program": "dft", "energy_above_hull_meV_per_atom": 8, "magnetic_order": "none"}, "notes_on_the_results": {"notes": ["Every transition is moved up by 0.61 eV, which makes the least direct gap 5.62 eV, as in HSE06. The band gap in HSE06 is 5.58 eV, and without phonons nothing is absorbed between the two.", "The transition across r²SCAN+rVV10's least direct gap, at Γ, is allowed: its Kane energy 2|p|²/m is 4.75 eV, as a mean over polarisations (7.1 across c and 0.00 along c). That is summed over the 2 transitions within about 0.03 eV of the lowest. Another strong transition lies only 0.04 eV higher, and isn't counted.", "The polarisations' onsets lie close together: their spread, from where one reaches 1 per μm to where all do, is 0.07 eV.", "Up to 13 eV, the mean ε₂, smoothed by 0.1 eV, has a peak of 4.5 at 9.0 eV.", "Spin–orbit coupling, which is left out, narrows the least direct gap by 0.17 eV, and may move the onsets by as much."]}, "run_times": {"this_property": ["HSE06 single point with band energies (22 atoms, 2×2×2 k-mesh, bands at 1 k-point): 16 s on 16 vCPUs (AMD EPYC).", "r²SCAN+rVV10 single point with independent-particle optics (22 atoms, 3×3×3 k-mesh, 224 bands, k·p interpolation between the k-points): 76 s on 4 vCPUs (Intel Xeon).", "r²SCAN+rVV10 single point with independent-particle optics (22 atoms, 3×3×3 k-mesh, 1 k-point for the optics, 78 empty bands): 42 s on 4 vCPUs (Intel Xeon).", "Together these used 12 vCPU-minutes."]}}